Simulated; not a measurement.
{"formula": "Mn2TiSn", "space_group": "Fm-3m", "property": "plasma frequency and Fermi velocity", "method": {"name": "r²SCAN", "program": "The DFT code and BoltzTraP2 26.3.1", "known_error": "In our tests on 28 metals, its plasma frequencies missed the measured ones by 13% in the median and were mostly too high, most of all in the magnets Fe and FeSn, at 1.7 and 2.6 times the measured."}, "notes": ["BoltzTraP2 interpolated the bands from 120 irreducible k-points. The sums over the Fermi surface are at 300 K, without spin–orbit coupling. The plasma frequency is Drude's, unscreened. All electrons are taken to have one mean free path λ, which isn't calculated. Correlations that make electrons heavier are left out.", "These are the figures of the magnetic order that is given, and can change much with that order.", "The remaining notes are on the crystal's structure and ground state.", "r²SCAN can give a metal moments that are too large, or that the real one lacks, and can choose the wrong order.", "r²SCAN's large moments on Mn made several metals' volumes over 5% too large in our tests."], "structure": {"cell": {"a": 6.38}, "sites": [["Mn", "8c", 0.25, 0.25, 0.25], ["Ti", "4a", 0, 0, 0], ["Sn", "4b", 0.5, 0.5, 0.5]], "relaxed_in": "r²SCAN", "starting_structure": "a calculated one from the Alexandria database"}, "values": {"plasma_frequency_eV": 4.03, "rms_fermi_velocity_1e5_m_per_s": 3.89, "resistivity_times_mean_free_path_1e-16_ohm_m2": 13.7, "spin_polarisation_of_current_percent": 40}, "ground_state": {"method": "r²SCAN", "program": "dft", "energy_above_hull_meV_per_atom": 0, "magnetic_order": "ferrimagnetic"}, "notes_on_the_results": {"notes": ["The mean plasma frequency is 3.38 eV for the majority spin and 2.20 eV for the minority spin, which add in squares. In these sums the two spins have 0.20 and 0.47 states per eV and atom, with root-mean-square velocities of 5.97 and 2.54 × 10⁵ m/s. With one relaxation time, the current's spin polarisation is 40%, in favour of the majority spin."]}, "run_times": {"this_property": ["r²SCAN single point with band energies, 2 runs (4 atoms, 15×15×15 k-mesh, spin-polarised): 11 s (bands at 47 k-points) and 13 s (bands at 120 k-points) on 4 vCPUs (AMD EPYC).", "r²SCAN single point with band energies (4 atoms, 15×15×15 k-mesh, bands at 320 k-points, spin-polarised): 10 s on 16 vCPUs (Intel Xeon).", "BoltzTraP2, band interpolation and Boltzmann transport, 2 runs (4 atoms, 7 bands): 20 s (47 irreducible k-points) and 27 s (120 irreducible k-points) on 4 vCPUs (Intel Xeon).", "Together these used 7.4 vCPU-minutes."]}}